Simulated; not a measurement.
{"formula": "Hf2TiS6", "space_group": "C2/m", "property": "point defect", "of": {"defect": "F on S's site", "site": ["S", "4i", 0.3689, 0, 0.9778]}, "method": {"name": "HSE06 supercell at one k-point, with the atoms held where r²SCAN+rVV10 left them after a search in PBEsol, and corrected for its size", "program": "VASP 6.6.1, with our DFT code for the band gap and the permittivities, and pydefect 0.10.1 for the correction"}, "notes": ["Only the nearest neighbours are listed, so longer bonds may be left out."], "caution": "Some of these results are doubtful; see the notes after them.", "structure": {"cell": {"a": 13.21, "b": 3.564, "c": 8.495, "beta": 105.65}, "sites": [["Hf", "4i", 0.3342, 0, 0.6719], ["Ti", "2a", 0, 0, 0], ["S", "4i", 0.0262, 0, 0.2949], ["S", "4i", 0.306, 0, 0.3623], ["S", "4i", 0.3689, 0, 0.9778]], "relaxed_in": "r²SCAN+rVV10", "starting_structure": "a calculated one from the Alexandria database"}, "values": {"host_band_gap_eV": 1.31, "stable_charges": [1, 0], "further_charges_may_be_stable": true, "transition_levels": [{"charges": "+1/0", "above_valence_band_eV": 0.85, "below_conduction_band_eV": 0.46}]}, "ground_state": {"method": "r²SCAN+rVV10", "program": "our DFT code", "energy_above_hull_meV_per_atom": 14, "magnetic_order": "none"}, "notes_on_the_results": {"notes": ["Charges from +1 to −1 were calculated, in a supercell of 54 atoms whose images lie 10.7 Å apart. There, at one mean-value k-point, away from Γ, VASP relaxed 13 defect structures with PBEsol, and then, with r²SCAN+rVV10, the best at each charge that the defect held. A relaxation stops, often at its first step in the second functional, once it is predicted to gain under 4 meV more in the first or 8 meV in the second, and that gain is counted. One that runs out of steps may have up to 50 meV left. The size correction (after Kumagai and Oba) uses a static permittivity of 6 to over 200 by axis. Of three sites it is on the one that is lowest at a charge of +1, by 0.03 and 0.12 eV in PBEsol. Its other charges were started only there, and on another site its levels may differ.", "VASP then ran HSE06 on two of the defect's structures and on the perfect cell, with the atoms held. Those are the states that were stable in r²SCAN or might become so, and the hybrid hasn't tested any other charge. The valence-band top is the perfect cell's highest level, moved by r²SCAN's step from its k-point to the true top, and the gap of 1.3 eV is HSE06's by our DFT code. These values leave out spin–orbit coupling, which hardly changes the ground state's gap.", "As the Fermi level rises through the gap, the defect's charge goes from +1 to 0. (+1/0) lies 0.85 eV above the valence-band top and 0.46 eV below the conduction-band bottom. No negative state was found to be stable in the gap (but no starting structure put a second electron into the first one's distortion).", "Counting from the valence-band top, the study from r²SCAN+rVV10's energies, in the same gap, has (+1/0) at 0.95 eV. That study's energy at a charge of 0 isn't plain r²SCAN's, whose self-interaction tends to spread a carrier. The trapped electron's energy is taken from its orbital, as calculated in the same structure without that carrier.", "At a charge of +1, it has 1 Hf at 2.03 Å and 1 Ti at 2.24 Å, where S had 2 Ti at 2.46 Å and 1 Hf at 2.51 Å (of which 1 Ti is now 2.97 Å away), and lies 0.6 Å off the site. At a charge of 0, with one unpaired electron and 75% of the atoms' spin on two Ti, it has 1 Hf at 2.02 Å and 1 Ti at 2.29 Å, where S had 2 Ti at 2.46 Å and 1 Hf at 2.51 Å (of which 1 Ti is now 2.97 Å away), and lies 0.6 Å off the site.", "With self-interaction taken out, the study in r²SCAN traps an electron 0.36 eV from the conduction-band bottom, at a charge of 0. Methods can differ by half an eV or more on such a carrier, even on one structure.", "At a charge of −1 the extra electrons spread widely from each of the search's usual starting structures that settled in PBEsol, whose conduction band lies too low. A DX centre isn't ruled out.", "The remaining notes are on the crystal's structure and ground state.", "At its size, the gap in r²SCAN+rVV10 is typically 20 to 40% too narrow, by our tests, and can be under half the real one."], "on_the_method": {"known_error": "Twenty donors' levels were 0.13 eV from measured ones on average, but the eight deeper than 0.1 eV were 0.3 off and the worst 1.2."}}, "run_times": {"this_property": ["Our DFT code, r²SCAN single point, 2 runs (9 atoms): 7 s (60 k-points) and 16 s (225 k-points) on 4 vCPUs (AMD EPYC).", "Our DFT code, r²SCAN single point with band energies (9 atoms, 120 k-points, bands at 206 k-points): 10 s on 16 vCPUs (AMD EPYC).", "Our DFT code, r²SCAN single point with band energies (9 atoms, 120 k-points, bands at 52 k-points): 15 s on 4 vCPUs (AMD EPYC).", "Our DFT code, HSE06 single point with band energies (9 atoms, 96 k-points, bands at 8 k-points): 60 min on 16 vCPUs (AMD EPYC).", "Our DFT code, r²SCAN single point with band energies (9 atoms, 135 k-points, bands at 4 k-points): 9 s on 4 vCPUs (AMD EPYC).", "Our DFT code, r²SCAN DFPT Γ-point phonons, permittivity and Born charges with their ground state (9 atoms, 225 k-points, further k-points of its own for the field's response): 67 s on 16 vCPUs (AMD EPYC).", "Our DFT code, r²SCAN DFPT Γ-point phonons with their ground state (9 atoms, 960 k-points): 1.7 min on 16 vCPUs (AMD EPYC).", "pydefect, finite-size charge corrections, 20 runs: 2 to 5 s each on 4 vCPUs, summing to 58 s.", "Its runs, timed or not, include those on the perfect crystal, and the semilocal search for the defect's structures."]}}